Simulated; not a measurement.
{"formula": "VCrPt2", "space_group": "Cmmm", "property": "magnetic ground state among collinear orders", "method": {"name": "r²SCAN", "program": "dft", "known_error": "On metals of V to Ni other than oxides and halides in our tests, it told rightly whether a magnet has a net moment or is an antiferromagnet in 82 of 96, made strong magnets' net moments 14% too large on average, and gave moments to 13 of 22 that have no magnetic order. Its competing phases and elements may have used any of our builds. Put on one zero, their energies agreed within 0.13 meV per atom in nine of ten, but about one magnetic run in fifty ended in another state."}, "notes": ["The moments are spins alone, and a site's is that within a sphere whose radius is about 0.4 of its atom's shortest bond.", "The values with spin–orbit coupling rest on a further run, with no atom moved and the spins started along c. All the others leave it out.", "r²SCAN puts the magnetic metals Cr, Fe and Co too low in energy beside many of their compounds, so one that has been made can seem unstable, most of all where that element is among its competing phases.", "Plain r²SCAN's moments in the antiferromagnetic metals that we tested were about right where the measured ones are large, but 1 to 2 μB too high where those are about 2 μB or less. Plain r²SCAN also gives moments, small or large, to many metals that have no magnetic order."], "caution": "Some of these results are doubtful; see the notes after them.", "structure": {"cell": {"a": 5.461, "b": 7.689, "c": 2.73}, "sites": [["V", "2a", 0, 0, 0], ["Cr", "2b", 0.5, 0, 0], ["Pt", "4f", 0.25, 0.25, 0.5]], "relaxed_in": "r²SCAN", "starting_structure": "a calculated one from the Alexandria database"}, "values": {"magnetic_order": "antiferromagnetic", "kind_of_order_is_decided_in_this_method": true, "net_moment_μB_per_formula_unit": 0.0, "site_moments_μB": {"V": [1.55, -1.55], "Cr": [2.94, -2.94]}, "with_spin_orbit": {"sizes_of_spin_moments_μB": {"V": 1.53, "Cr": 2.93}}, "without_it_on_the_same_k_points": {"sizes_of_spin_moments_μB": {"V": 1.55, "Cr": 2.94}}, "list_of_orders": [{"order": "the ground state's order (spins opposed in all of the Cr–V pairs at 2.74 Å, all of the V–V pairs at 2.79 Å and none of the Cr–V pairs at 3.80 Å)", "energy_meV_per_magnetic_atom": -78}, {"order": "Cr opposed to V (spins opposed in all of the Cr–V pairs at 2.74 Å, none of the V–V pairs at 2.79 Å and all of the Cr–V pairs at 3.80 Å)", "energy_meV_per_magnetic_atom": 0}, {"order": "spins opposed in all of the Cr–V pairs at 2.74 Å, all of the V–V pairs at 2.79 Å and all of the Cr–V pairs at 3.80 Å", "energy_meV_per_magnetic_atom": 7.9}]}, "ground_state": {"method": "r²SCAN", "program": "dft", "energy_above_hull_meV_per_atom": 52}, "notes_on_the_results": {"notes": ["By their coarse meshes of k-points, the list's energies can be several meV off.", "Spins are opposed in all of the Cr–Cr pairs at 2.73 Å and in all of the Cr–V pairs at 2.73 Å.", "This is the lowest state found from 11 collinear starts. The list's distances and energies, per V or Cr atom, are from rougher runs with fewer k-points, on the structure relaxed from parallel spins. With the two compared states relaxed and with the full k-points, this state lies 96 meV per V or Cr atom below the state that parallel spins led to. Some spins of a parallel start turned over by themselves, so there is no relaxed parallel state to compare with. The list leaves out further states, from +18.5 up."]}}